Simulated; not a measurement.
{"formula": "TiFe14Ge", "space_group": "Cmmm", "property": "magnetocrystalline anisotropy and orbital moments", "method": {"name": "r²SCAN with spin–orbit coupling, in the projected form, by second variation, summed by tetrahedra, without the spins' canting", "program": "dft", "known_error": "On 20 ferromagnetic metals in our tests, given their measured structures and orders, it had the measured easy direction for 16 and the anisotropy constant within a factor of two for 10, but another order can reverse its sign. r²SCAN has no unique form for spins that can tilt. On 60 random magnets with small cells, in the DFT code but with smearing, older PAW data and coarser k-meshes, the spin–orbit part in its multicollinear form, which we trust less, differed from the projected form's by a median of 21%, and had the other sign for 6."}, "notes": ["The anisotropy field is 2K/M, the magnetic hardness is √(K/μ₀M²), and the bound on the energy product is for a coercivity as large as that field.", "The anisotropy is for 0 K, and includes the dipolar energy. We haven't tested the orbital moments against measurements.", "An element's sites are numbered as they come in the structure.", "The remaining notes are on the crystal's structure and ground state.", "r²SCAN puts the magnetic metals Cr, Fe and Co too low in energy beside many of their compounds, so one that has been made can seem unstable, most of all where that element is among its competing phases.", "r²SCAN can give a metal moments that are too large, or that the real one lacks, and can choose the wrong order."], "values": {"anisotropy_constant_MJ_per_m3": 0.24, "anisotropy_energy_meV_per_magnetic_atom": 0.021, "easy_axis": "c", "hard_axis": "a", "direction_is_clear_of_the_k_point_error": true, "anisotropy_field_T": 0.29, "magnetic_hardness_parameter": 0.27, "bound_on_the_energy_product_kJ_per_m3": 412, "spin_magnetisation_T": 2.07, "orbital_moments_μB": {"spins along c": {"Ti": -0.017, "Fe1": 0.047, "Fe2": 0.047, "Fe3": 0.046, "Fe4": 0.049, "Fe5": 0.05, "Fe6": 0.051}, "spins along b": {"Ti": -0.016, "Fe1": 0.048, "Fe2": 0.048, "Fe3": 0.052, "Fe4": 0.046, "Fe5": 0.047, "Fe6": 0.048}}}, "structure": {"cell": {"a": 5.793, "b": 8.152, "c": 8.151}, "sites": [["Ti", "2a", 0, 0, 0], ["Fe", "2c", 0.5, 0, 0.5], ["Fe", "2d", 0, 0, 0.5], ["Fe", "4e", 0.25, 0.25, 0], ["Fe", "4f", 0.25, 0.25, 0.5], ["Fe", "8n", 0, 0.2513, 0.2507], ["Fe", "8o", 0.2488, 0, 0.2576], ["Ge", "2b", 0.5, 0, 0]], "relaxed_in": "r²SCAN", "starting_structure": "a calculated one from the Alexandria database"}, "ground_state": {"method": "r²SCAN", "program": "dft", "energy_above_hull_meV_per_atom": 31, "magnetic_order": "ferrimagnetic"}, "notes_on_the_results": {"notes": ["Spin–orbit coupling is added to the collinear state by second variation. In r²SCAN the spin moments within atomic spheres are Ti −1.02, Fe1 2.82, Fe2 2.70, Fe3 2.42, Fe4 2.80, Fe5 2.76, Fe6 2.66, Ge −0.08 μB. The magnetic atoms are taken to be those of Fe1, Fe2, Fe3, Fe4, Fe5 and Fe6.", "The easiest direction is c. Spins along b cost 0.0206 meV per magnetic atom more, and along a, the hardest, 0.0332. The barrier between the first two is K = 0.240 MJ/m³, to within about 0.028 from the k-points and how they are summed.", "In meV per magnetic atom, the energy along b less that along c is made of +0.0254 from spin–orbit coupling in second variation with smearing, +0.0048 from removing the smearing and −0.0096 from the dipolar fields between the atoms (without a sample's shape). Half the change in each element's spin–orbit energy is Ti +0.0021, Fe +0.0217, Ge +0.0013. That splits what two elements cause together equally between them, and would add up to the first part if second order were exact.", "Orbital moments are means over a site's atoms, projected on orthogonalised (Löwdin) atomic orbitals, in second variation, and positive where parallel to the atom's spin.", "The dipolar part is summed over the spin density of the run without spin–orbit coupling. It leaves out each atom's field on itself, taking an atom to be all the points that lie nearest to it. With touching spheres as the atoms, it would be −0.0095 meV per magnetic atom, in place of −0.0096.", "In its projected form, r²SCAN sees the spin density only along the direction that is being tested, so a tilt of the spins away from that direction has no exchange field. Symmetry lets the spins cant when they lie along some of these directions. The projected form leaves out the energy of that canting, which can exceed the whole anisotropy, and reverse its sign.", "The finest k-mesh has 2,048 points. The directions' energies are summed on it by tetrahedra, which have no smearing but converge more slowly with the k-mesh. The density, the spin and orbital moments and the elements' shares have a Gaussian smearing of 0.1 eV. The PAW data and the cutoff, of 561 eV, are the defaults of the DFT code."]}, "run_times": {"this_property": ["r²SCAN single point (16 atoms, 256 k-points, spin-polarised): 41 s on 8 vCPUs (Intel Xeon).", "NumPy and SciPy, dipolar sum over the spin density: 7 s on 8 vCPUs (Intel Xeon).", "r²SCAN single point with force-theorem magnetic anisotropy, continued from the converged state (16 atoms, 256 k-points, 2,048-point k-mesh for the non-self-consistent bands, spin-polarised): 9.4 min on 8 vCPUs (Intel Xeon).", "Together these used 82 vCPU-minutes."]}}